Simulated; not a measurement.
{"formula": "Ta5As4", "space_group": "I4/m", "property": "core-level shift in X-ray photoemission", "of": {"line": "Ta 4f", "reference": "tantalum, in space group 229"}, "method": {"name": "r²SCAN without spin–orbit coupling, with a core electron lifted to the Fermi level on one atom in a supercell of 27 atoms, and the valence electrons relaxed (ΔSCF). Our own script subtracts the reference crystal's result", "program": "VASP 6.6.1", "known_error": "In our tests on 43 lines of metals it missed the measured shifts by 0.3 eV on average, and Pd's and Pt's in intermetallics were about 0.6 too high."}, "notes": ["The sites of Ta are numbered as the structure lists them, and a value without a site is the mean over its atoms.", "A positive shift is a higher binding energy than the reference's. The initial-state part is from the level's depth in the ground state, and the screening part is positive where the hole is screened less well than in the reference. Satellites, vibrations and surfaces are left out.", "The level's depth is from the crystal's own cell, and the screening part from two runs of the supercell with the same settings, with the hole and without. There the hole's atom is a species of its own, and the others may have softer PAW files.", "The reference was calculated at its measured structure."], "values": {"binding_energy_from_the_fermi_level_eV": 22.58, "binding_energy_shift_eV": 0.98, "initial_state_part_eV": 0.87, "screening_part_eV": 0.11, "binding_energy_from_the_fermi_level_by_site_eV": {"Ta1": 22.3, "Ta2": 22.65}, "binding_energy_shift_by_site_eV": {"Ta1": 0.7, "Ta2": 1.05}, "initial_state_part_by_site_eV": {"Ta1": 0.45, "Ta2": 0.97}, "screening_part_by_site_eV": {"Ta1": 0.25, "Ta2": 0.08}, "counted_from": "the Fermi level", "reference_counted_from": "the Fermi level"}, "structure": {"cell": {"a": 9.837, "c": 3.446}, "sites": [["Ta", "2a", 0, 0, 0], ["Ta", "8h", 0.3054, 0.3686, 0], ["As", "8h", 0.0526, 0.2826, 0]], "relaxed_in": "r²SCAN", "starting_structure": "a measured one from the Crystallography Open Database"}, "ground_state": {"method": "r²SCAN", "program": "our DFT code", "energy_above_hull_meV_per_atom": 0, "magnetic_order": "none"}, "run_times": {"this_property": ["VASP, r²SCAN ground state with its core levels, 2 runs: 19 s (1 atom, 23×23×23 k-mesh) and 2.2 min (9 atoms, 625 k-points) on 16 vCPUs (AMD EPYC).", "VASP, r²SCAN ΔSCF core-level binding energy from a ground state and a core-hole run, 3 runs (27 atoms, 4×4×4 k-mesh): 5.0 to 6.8 min each on 16 vCPUs, summing to 18 min.", "Together these used 5.4 vCPU-hours.", "Its runs, timed or not, include those on its reference."]}}